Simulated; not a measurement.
{"formula": "Rb2Zn2AsP", "space_group": "P-6m2", "property": "point defect", "of": {"defect": "P on Zn's site", "site": ["Zn", "1c", "1/3", "2/3", 0]}, "method": {"name": "HSE06 supercell at one k-point, with the atoms held where r²SCAN+rVV10 left them after a search in PBEsol, and corrected for its size", "program": "VASP 6.6.1, with our DFT code for the band gap and the permittivities, and pydefect 0.10.1 for the correction"}, "notes": ["Charges from +3 to −1 were calculated, in a supercell of 54 atoms whose images lie 10.8 Å apart. There, at one mean-value k-point, away from Γ, VASP relaxed 17 defect structures with PBEsol, and then, with r²SCAN+rVV10, the best at each charge that the defect held. A relaxation stops, often at its first step in the second functional, once it is predicted to gain under 4 meV more in the first or 8 meV in the second, and that gain is counted. One that runs out of steps may have up to 50 meV left. The size correction (after Kumagai and Oba) uses a static permittivity of 6.7 to 13.0 by axis. Of two sites it is on the one that is lowest at a charge of +3, by 0.68 eV in PBEsol. Its other charges were started only there, and on another site its levels may differ.", "Only the nearest neighbours are listed, so longer bonds may be left out."], "caution": "Some of these results are doubtful; see the notes after them.", "structure": {"cell": {"a": 4.144, "c": 10.777}, "sites": [["Rb", "2g", 0, 0, 0.2472], ["Zn", "1c", "1/3", "2/3", 0], ["Zn", "1f", "2/3", "1/3", 0.5], ["As", "1d", "1/3", "2/3", 0.5], ["P", "1e", "2/3", "1/3", 0]], "relaxed_in": "r²SCAN+rVV10", "starting_structure": "a calculated one from the Open Quantum Materials Database"}, "values": {"host_band_gap_eV": 1.18, "further_charges_may_be_stable": true}, "ground_state": {"method": "r²SCAN+rVV10", "program": "our DFT code", "energy_above_hull_meV_per_atom": 7, "magnetic_order": "none"}, "notes_on_the_results": {"notes": ["VASP then ran HSE06 on three of the defect's structures and on the perfect cell, with the atoms held. Those are the states that were stable in r²SCAN or might become so, and the hybrid hasn't tested any other charge. The valence-band top is the perfect cell's highest level, moved by r²SCAN's step from its k-point to the true top, and the gap of 1.2 eV is HSE06's by our DFT code.", "As the Fermi level rises through the gap, the defect's charge seems to go from +1 to 0, then −1. (+1/0) lies 0.69 eV above the valence-band top and 0.49 eV below the conduction-band bottom. (0/−1) lies 1.03 eV above the valence-band top and 0.15 eV below the conduction-band bottom.", "Counting from the valence-band top, the study from r²SCAN+rVV10's energies, in the same gap, has (+1/0) at 0.44 eV; (0/−1) at 0.92 eV.", "At a charge of +1, it has 3 P at 2.36 to 2.39 Å, where Zn had 3 P at 2.39 Å, and lies 0.5 Å off the site. At a charge of 0, with one unpaired electron and 54% of the atoms' spin on two P, it has 3 P at 2.38 to 2.66 Å, where Zn had 3 P at 2.39 Å, and lies 0.3 Å off the site. At a charge of −1, it has 3 P at 2.40 to 2.83 Å, where Zn had 3 P at 2.39 Å.", "Not every starting structure settled in the search for a distortion that traps an electron at a charge of +1, so a lower state at a charge of 0 may have been missed.", "The study in r²SCAN has these doubts, which the hybrid hasn't tested. A separate search, for the crystal's doping limits, found this defect lower, with a formation energy at the valence-band top of 0.68 eV at a charge of +1, though perhaps on another site. So a stable charge or a level may be missing or wrong here.", "The remaining notes are on the crystal's structure and ground state.", "At its size, the gap in r²SCAN+rVV10 is typically 20 to 40% too narrow, by our tests, and can be under half the real one."], "on_the_method": {"known_error": "This sort of defect wasn't checked systematically, but donors' levels deeper than 0.1 eV were 0.3 eV from measured ones on average, and anion vacancies' 0.5 eV."}}, "run_times": {"this_property": ["Our DFT code, r²SCAN single point, 2 runs (6 atoms): 12 s (324 k-points) and 13 s (108 k-points) on 4 vCPUs (Intel Xeon).", "Our DFT code, r²SCAN single point with band energies, 3 runs (6 atoms): from 11 s (192 k-points, bands at 3 k-points) to 33 s (192 k-points, bands at 87 k-points) on 4 vCPUs (Intel Xeon), summing to 56 s.", "Our DFT code, HSE06 single point with band energies (6 atoms, 147 k-points, bands at 1 k-point): 38 s on 16 vCPUs (Intel Xeon).", "Our DFT code, r²SCAN DFPT Γ-point phonons, permittivity and Born charges with their ground state (6 atoms, 192 k-points, 3,200-point k-mesh for the density and further k-points of its own for the field's response): 1.7 min on 16 vCPUs (Intel Xeon).", "pydefect, finite-size charge corrections, 25 runs: 2 to 4 s each on 4 vCPUs, summing to 57 s.", "Its runs, timed or not, include those on the perfect crystal, and the semilocal search for the defect's structures."]}}